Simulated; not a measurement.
{"formula": "Cu2HgSiSe4", "space_group": "Pmn2_1", "property": "vacancy", "of": {"defect": "Hg vacancy", "charge": 0}, "method": {"name": "r²SCAN supercell, relaxed in a fixed cell", "program": "dft", "known_error": "In 25 pure metals the vacancy's energy was 0.3 eV from the measured one on average and up to 1.1 eV off, and five vacancies other than O's in compounds with a gap were 0.2 to 1.1 eV too low; no alloy or metallic compound was checked, and of magnetic compounds only two oxides, whose O vacancies were 0.3 and 0.9 eV too high."}, "notes": ["It is in a supercell of 64 atoms that repeats every 12.4 Å.", "In the compound the chemical potential of Hg is at most its element's, and wherever it is lower, the vacancy costs less by as much.", "This functional tends to spread holes that may really be localised, with a distortion and a deep level, and no starting structure was made to localise a single one.", "Only the neutral defect was calculated, though in a crystal with a gap a charged one may cost less.", "The values leave out spin–orbit coupling.", "The remaining notes are on the crystal's structure and ground state.", "r²SCAN puts Cu's and Ag's filled d levels too high, so such a compound's gap is typically 0.6 to 1.1 eV too narrow, and can close."], "caution": "Some of these results are doubtful; see the notes after them.", "values": {"formation_energy_with_its_atom_put_in_its_element_eV": 0.48, "the_same_with_no_atom_moved_eV": 0.96, "element_as": "solid Hg (space group R-3m)", "change_of_net_moment_muB": 0.0}, "structure": {"cell": {"a": 8.035, "b": 6.81, "c": 6.589}, "sites": [["Cu", "4b", 0.2517, 0.1738, 0], ["Hg", "2a", 0, 0.6493, 0.002], ["Si", "2a", 0, 0.3214, 0.4939], ["Se", "2a", 0, 0.2886, 0.8426], ["Se", "2a", 0, 0.6492, 0.4066], ["Se", "4b", 0.2268, 0.1574, 0.3642]], "relaxed_in": "r²SCAN", "starting_structure": "a calculated one from the Materials Project"}, "ground_state": {"method": "r²SCAN", "program": "dft", "energy_above_hull_meV_per_atom": 0, "magnetic_order": "none"}, "notes_on_the_results": {"notes": ["Relaxing moves the nearest atoms: 4 Se by 0.15 to 0.30 Å inwards.", "The crystal's gap in r²SCAN is 0.30 eV, and the vacancy leaves 2.0 holes in the valence band or near it. Electrons or holes crowd the band of so small a cell, and an estimate of that, 0.28 eV, has been taken off the energy. Even so, the vacancy's energy can lie 0.5 eV from a lone one's.", "A learned potential (PET-OMat) gave DFT its first guess, and found no other low minimum by pushing the atoms around this vacancy. From the undistorted crystal, DFT reached the same energy."]}, "run_times": {"this_property": ["The learned potential PET-OMat, relaxations of a supercell with a vacancy (63 atoms, 1 defect position): 26 s on 16 vCPUs (Intel Xeon).", "r²SCAN relaxation in a fixed cell, 3 runs (2×2×2 k-mesh): from 58 s (64 atoms, 5 steps) to 65 s (63 atoms, 6 steps) on 16 vCPUs (AMD EPYC), summing to 3.1 min.", "r²SCAN single point, 6 runs (63 atoms): from 36 s (2×2×2 k-mesh) to 1.7 min (3×3×3 k-mesh) on 16 vCPUs, summing to 8.0 min.", "r²SCAN single point, 2 runs (16 atoms): 23 s (32 k-points) and 56 s (108 k-points) on 4 vCPUs (AMD EPYC).", "Together these used 3.1 vCPU-hours.", "Its runs, timed or not, include those on the perfect crystal, but not any shared ones behind its element's energy."]}}